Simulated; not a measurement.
{"formula": "C12H16CdN2O8", "space_group": "C2/m", "property": "effective masses", "method": {"name": "r²SCAN+rVV10 without spin–orbit coupling or phonons, as the bare bands' conductivity masses, averaged over each edge's carriers at 300 K", "program": "The DFT code and BoltzTraP2 26.3.1"}, "notes": ["A carrier's mass is the harmonic mean over directions.", "The distance to the next band is the least at one k-point, among the states within 0.1 eV of the edge.", "A density-of-states mass gives the effective density of states at 300 K, and can lie under the conductivity mass where a band isn't parabolic.", "Values are capped at 50 mₑ. A heavier mass is only rough, and the interpolation's noise can make it far too light.", "Coordinates of k are in the reciprocal axes of the conventional cell.", "The remaining notes are on the crystal's structure and ground state.", "In a crystal of molecules, the gap in r²SCAN+rVV10 was typically 35 to 45% narrower than by G₀W₀ in our tests."], "caution": "Some of these results are doubtful; see the notes after them.", "structure": {"cell": {"a": 14.27, "b": 6.737, "c": 8.45, "beta": 116.67}, "sites": [["N", "4i", 0.1595, 0, 0.251], ["H", "4i", 0.0839, 0, 0.4105], ["H", "4i", 0.2485, 0, 0.1138], ["H", "4i", 0.4189, 0, 0.3828], ["H", "4i", 0.4193, 0, 0.6831], ["H", "8j", 0.1032, 0.1689, 0.8214], ["H", "8j", 0.1056, 0.33, 0.9596], ["Cd", "2a", 0, 0, 0], ["C", "4i", 0.1594, 0, 0.4089], ["C", "4i", 0.2446, 0, 0.7395], ["C", "4i", 0.2512, 0, 0.5674], ["C", "4i", 0.2518, 0, 0.245], ["C", "4i", 0.347, 0, 0.3964], ["C", "4i", 0.347, 0, 0.5609], ["O", "4i", 0.154, 0, 0.7305], ["O", "4i", 0.3293, 0, 0.8802], ["O", "8j", 0.0597, 0.238, 0.8672]], "relaxed_in": "r²SCAN+rVV10", "starting_structure": "a measured one from the Crystallography Open Database"}, "values": {"electron_mass_mₑ": 2.9, "electron_masses_by_direction_mₑ": {"at 3° from the normal to the bc plane": 2.4, "along b": 2.9, "at 3° from c": 3.6}, "electron_density_of_states_mass_mₑ": 2.5, "effective_density_of_conduction_states_at_300_K_per_cm3": 9.8e+19, "conduction_bottom_at": "zone-boundary point k = (1, 0, 0)", "distance_to_the_next_conduction_band_eV": 0.24, "hole_mass_mₑ": 6.8, "hole_masses_by_direction_mₑ": {"along c": 2.7, "along b": 19, "normal to the bc plane": "over 50"}, "hole_density_of_states_mass_mₑ": 11, "effective_density_of_valence_states_at_300_K_per_cm3": 8.7e+20, "valence_top_at": "zone-boundary point k = (0.5, 0.5, −0.5)", "distance_to_the_next_valence_band_eV": 0.03}, "ground_state": {"method": "r²SCAN+rVV10", "program": "dft", "energy_above_hull_meV_per_atom": 139, "magnetic_order": "none"}, "notes_on_the_results": {"notes": ["Holes, whose edge lies at the zone-boundary point k = (0.5, 0.5, −0.5): 2.69 mₑ along c, 18.9 along b and 72 normal to the bc plane, with a harmonic mean of 6.85. Their density-of-states mass, with all bands and valleys, is 10.6 mₑ. At the edge's own wavevector, the next band lies 0.13 eV lower. Among the states within 0.1 eV of the edge, that vertical distance falls to about 0.03 eV.", "The remaining notes are on the crystal's structure and ground state.", "Its volume ends 6% smaller than in the measured structure from which it began. The calculation leaves out thermal and zero-point expansion."], "on_the_method": {"known_error": "We have no test on crystals of molecules or on bands as narrow as its holes', whose masses depend strongly on the functional, and whose real carriers often hop as small polarons."}}, "run_times": {"this_property": ["r²SCAN+rVV10 single point with band energies, 5 runs (39 atoms, 30 k-points): from 6 s (bands at 1 k-point) to 48 s (bands at 320 k-points) on 16 vCPUs, summing to 2.0 min.", "BoltzTraP2, band interpolation and Boltzmann transport (39 atoms, 8 bands, 306 irreducible k-points): 5 s on 4 vCPUs (AMD EPYC).", "Together these used 33 vCPU-minutes."]}}